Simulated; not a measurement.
{"formula": "Y3Fe2Sn4", "space_group": "P-1", "property": "Mössbauer parameters", "of": {"nucleus": "119Sn"}, "method": {"name": "r²SCAN", "program": "dft", "known_error": "In our tests its isomer shifts missed 27 measured ones by 0.12 mm/s on average, and its splittings were typically a quarter off, and too large for tin(II)."}, "notes": ["The parameters are for atoms at rest. Velocities are for the γ ray of 23.87 keV. The splitting has the sign of eQVzz, for the excited level's tabulated quadrupole moment Q of −132 mb (Stone, IAEA, INDC(NDS)-0833, 2021). A site's number counts its element's sites in the structure's order.", "The hyperfine field rests on the calculated magnetic order, leaves out its orbital and dipolar parts, and isn't given as a value. At Sb in Pd₂MnSb it was 15% too large (Phys. Rev. C 13, OSTI 7362589).", "The isomer shift is against CaSnO₃ or SnO₂, from the density at the nucleus by a straight line that is fitted to the measured shifts of 27 sites. How well it ranks similar crystals hasn't been tested.", "Spin–orbit coupling is left out, which can move the gradients at and beside Sn. In our tests it moved some heavy elements' by next to nothing, and Bi's in Bi₂Se₃ by over half.", "The gradients are those of the magnetic state, whose order, uneven filling of the orbitals or slight distortion can give a site a gradient or an asymmetry that the structure's symmetry forbids.", "The remaining notes are on the crystal's structure and ground state.", "r²SCAN puts the magnetic metals Cr, Fe and Co too low in energy beside many of their compounds, so one that has been made can seem unstable, most of all where that element is among its competing phases.", "r²SCAN can give a metal moments that are too large, or that the real one lacks, and can choose the wrong order."], "caution": "The crystal's structure or ground state is in some doubt; see the notes after the results.", "values": {"sites": {"Sn1": {"isomer_shift_mm_per_s": 1.77, "quadrupole_splitting_mm_per_s": -1.53, "Vzz_1e21_V_per_m2": 18.4, "asymmetry": 0.13, "Vzz_axis": "at 75° to its shortest bond (to Fe)", "contact_hyperfine_field_T": null}, "Sn2": {"isomer_shift_mm_per_s": 1.93, "quadrupole_splitting_mm_per_s": 1.63, "Vzz_1e21_V_per_m2": -19.2, "asymmetry": 0.37, "Vzz_axis": "at 46° to its shortest bond (to Fe)", "contact_hyperfine_field_T": null}}, "mean_isomer_shift_mm_per_s": 1.85}, "structure": {"cell": {"a": 4.399, "b": 6.209, "c": 8.617, "alpha": 105.56, "beta": 90.43, "gamma": 109.62}, "sites": [["Y", "1a", 0, 0, 0], ["Y", "2i", 0.3657, 0.7456, 0.3079], ["Fe", "2i", 0.3417, 0.5858, 0.601], ["Sn", "2i", 0.0533, 0.161, 0.3846], ["Sn", "2i", 0.3012, 0.5934, 0.9147]], "relaxed_in": "r²SCAN", "starting_structure": "a guess, made by putting other elements into a structure that a learned potential had relaxed, and scaling its cell"}, "ground_state": {"method": "r²SCAN", "program": "dft", "energy_above_hull_meV_per_atom": 85, "magnetic_order": "antiferromagnetic"}, "notes_on_the_results": {"notes": ["At Sn1 the calculation gives a contact hyperfine field of size 10.5 T.", "At Sn2 the calculation gives a contact hyperfine field of size 7.2 T.", "By Löwdin's projections, Sn1's valence shell holds 1.40 s and 3.23 p electrons, of which the p orbital along the axis of Vzz holds 0.93 electrons, and the two across it 1.15 each on average; Sn2's valence shell holds 1.40 s and 3.04 p electrons, of which the p orbital along the axis of Vzz holds 1.19 electrons, and the two across it 0.92 each on average. These counts move charge from anions to cations, so they compare only between sites with like neighbours, and to about 0.03 electron. In our tests such counts followed large changes of a gradient, but not always those of about 10%. In a few test crystals an s electron was worth about +3.6 mm/s of shift, and a p electron −0.4.", "The remaining notes are on the crystal's structure and ground state.", "The crystal's relaxation began in space group C2/m with 9 atoms in the primitive cell, and didn't keep that symmetry.", "Against the structure on which the magnetic orders were first compared, the lowest one's relaxation strains the crystal by up to 2.7% and shifts atoms by up to 0.25 Å."]}, "run_times": {"this_property": ["r²SCAN single point with electric field gradients, 2 runs (18 atoms, spin-polarised): 80 s (240 k-points) and 2.8 min (480 k-points) on 16 vCPUs (AMD EPYC).", "r²SCAN single point (18 atoms, 240 k-points, spin-polarised): 2.2 min on 16 vCPUs (AMD EPYC).", "Together these used 1.7 vCPU-hours."]}}